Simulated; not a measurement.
{"formula": "Tl2Hg3S4", "space_group": "C2/c", "property": "band gap", "method": {"name": "HSE06, without phonons or spin–orbit coupling, but for the values that name the coupling", "program": "dft", "known_error": "In our tests on 150 semiconductors to which it gave 1 to 4 eV, HSE06 missed the measured gap by 0.3 eV on average, and was up to about 1 eV too narrow in ionic ones."}, "notes": ["HSE06's band edges were sought on its k-mesh, at points where the ground state's bands lie at or near their edges, and where its own levels pointed to a narrower gap. So a place that symmetry doesn't fix is usually taken from those bands, and is only rough.", "The change that spin–orbit coupling makes to the gap is from HSE06 made self-consistent with it.", "In our tests on 16 gaps under 4 eV, HSE06 with the coupling was 0.2 eV narrower than measured on average, and it can be 1 eV narrower in an ionic crystal.", "Coordinates of k are in the reciprocal axes of the conventional cell."], "structure": {"cell": {"a": 11.538, "b": 6.734, "c": 12.999, "beta": 114.91}, "sites": [["Tl", "8f", 0.1744, 0.0786, 0.0499], ["Hg", "4e", 0, 0.125, 0.25], ["Hg", "8f", 0.059, 0.3869, 0.6527], ["S", "8f", 0.0888, 0.3516, 0.4265], ["S", "8f", 0.1804, 0.1117, 0.7556]], "relaxed_in": "r²SCAN+rVV10", "starting_structure": "a measured one from the Crystallography Open Database"}, "values": {"band_gap_eV": 2.32, "gap_type": "indirect", "valence_top_at": "near k = (0.73, 0.4, −0.24)", "conduction_bottom_at": "Γ", "least_direct_gap_eV": 2.38, "least_direct_gap_at": "zone-boundary point k = (0.5, 0.5, 0)", "band_gap_with_spin_orbit_eV": 2.23, "gap_type_with_spin_orbit": "indirect, but nearly direct", "least_direct_gap_with_spin_orbit_eV": 2.25}, "measured": ["The measured optical gap is 2.05 eV, at an unstated temperature, taken here to be of the form with space group C2/c (Johnsen et al., Chemistry of Materials, 2011).", "A measured optical gap includes the effect of vibrations, which usually narrow it, by as much as 1 eV in the widest gaps. The exciton's binding lowers it too, and only some calculations include that. It can lie above a calculated one where the gap is indirect or forbidden, or where it is read from a Tauc plot, which depends on the kind of transition that is assumed."], "ground_state": {"method": "r²SCAN+rVV10", "program": "dft", "energy_above_hull_meV_per_atom": 0, "band_gap_eV": 1.77, "band_gap_with_spin_orbit_eV": 1.76, "magnetic_order": "none"}, "run_times": {"this_property": ["HSE06 single point with band energies, 2 runs (18 atoms): 27 s (15 k-points, bands at 2 k-points) and 91 s (24 k-points, bands at 4 k-points) on 16 vCPUs.", "HSE06+SOC single point with band energies (18 atoms, 15 k-points, bands at 2 k-points): 2.3 min on 32 vCPUs (AMD EPYC).", "Together these used 1.7 vCPU-hours."]}}